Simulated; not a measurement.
{"material": "amorphous Ga₀.₆Mg₀.₄O₁.₁₁N₀.₁₂ on GaN", "family": "amorphous insulators on GaN and silicon carbide", "design": {"channel": "GaN", "host": "Ga", "guest": "Mg", "share": 0.4, "nitrogen": 0.1}, "what": "one periodic stack of amorphous Ga₀.₆Mg₀.₄O₁.₁₁N₀.₁₂ and GaN(0001), with two interfaces", "formula": "Ga156Mg24H18N128O75", "method": "Quenched from the melt with the learned potential PET-MAD, and partly relaxed in r²SCAN with the channel's inner planes held. The barriers use this stack's line-up, HSE06 edges for the channel, and dielectric-dependent PBE0 edges for the vibrating glass. The channel is two mirrored halves, whose backs are capped with hydrogen and face each other across a gap.", "check_against_measurements": {"summary": "Barriers for holes were compared with 18 photoemission values from three groups, mostly of simple oxides on GaN. A change of insulator within one group's values was 0.63 eV off, against 1.03 eV for predicting no change, but among the metal oxides alone it was hardly better than predicting no change. Barriers for electrons failed the same check (1.6 eV off, no better than no change), and oxynitrides, the interface's own dipole and the other properties are unchecked.", "properties": {"barrier for holes": {"bar": "missed, with an error in a change of 0.63 eV, where 0.5 was allowed and predicting no change gives 1.03", "least_change_taken_as_resolved": "0.65 eV"}}, "failed": {"barrier for electrons": "an error in a change of 1.63 eV, against a bar of 0.50 and 1.60 for predicting no change"}}, "known_limit": "Against 12 measured cases on GaN and SiC, ten of this method's conduction edges were within about 0.8 eV, as often high as low. MgO's was about 3 eV too low, and that of an oxide of Al and Ti 1.5 eV too high. So a change in the barrier for electrons between insulators was no better than predicting none.", "caveats": ["By our own rule, a cell is partly crystallised if its cations' strongest Bragg peak is over half a perfect crystal's. Glassy ones have 0.15 to 0.4 of it, and some lie between.", "The hybrid's gaps of these glasses can miss those of real films by about 2 eV either way. Silica's is 9.9 eV against a measured 8.9 (Afanas'ev and Stesmans, 2000), and MgO's barriers on GaN are 2.3 eV for holes and 0.1 for electrons, against a measured 1.2 and 2.8 (Supardan and colleagues, 2019)."], "against_photoemission": "This very pair wasn't compared. In the check's Ga₂O₃ on GaN, the insulator's conduction edge over the channel's valence edge is 0.38 eV below one group's measured value, and the barrier for holes is within 0.1 eV of one group's measured value. Nitrogen moves the valence edge, and this design may miss by another amount.", "quench_ps": 14.1, "partly_crystallised": false, "strongest_bragg_peak_of_the_cations": 0.35, "barriers_ev": {"electrons": -0.117, "holes": 1.432}, "r2scan_gap_at_one_k_point_ev": 2.12, "largest_force_left_ev_angstrom": 0.13, "structure_from_learned_potential": {"lattice_angstrom": [[9.567, 5.524, 0.0], [-9.567, 5.524, 0.0], [0.0, 0.0, 46.505]], "sites_fractional": [["Ga", 0.9971, 0.4923, 0.6042], ["Ga", 0.1677, 0.8304, 0.6018], ["Ga", 0.9989, 0.9971, 0.6027], ["Ga", 0.1658, 0.3311, 0.6035], ["Ga", 0.3332, 0.6657, 0.6045], ["Ga", 0.3324, 0.1658, 0.6044], ["Ga", 0.5006, 0.4985, 0.6032], ["Ga", 0.6688, 0.8312, 0.6026], ["Ga", 0.5014, 0.999, 0.603], ["Ga", 0.6648, 0.3307, 0.6032], ["Ga", 0.8333, 0.6643, 0.603], ["Ga", 0.8352, 0.1635, 0.6044], ["N", 0.1657, 0.6617, 0.5896], ["N", 0.3343, 0.9997, 0.5898], ["N", 0.166, 0.1643, 0.5897], ["N", 0.3329, 0.4987, 0.5902], ["N", 0.5006, 0.8309, 0.5897], ["N", 0.4984, 0.3307, 0.5896], ["N", 0.6677, 0.6643, 0.5893], ["N", 0.8336, 0.9979, 0.5891], ["N", 0.6689, 0.1654, 0.5897], ["N", 0.8317, 0.4976, 0.5895], ["N", 0.9995, 0.8309, 0.5893], ["N", 0.9994, 0.3289, 0.5892], ["Ga", 0.1665, 0.6653, 0.5478], ["Ga", 0.3338, 0.0005, 0.5476], ["Ga", 0.1669, 0.1667, 0.5477], ["Ga", 0.3331, 0.4999, 0.5479], ["Ga", 0.4997, 0.8328, 0.5477], ["Ga", 0.4998, 0.3329, 0.5477], ["Ga", 0.6669, 0.6662, 0.5474], ["Ga", 0.8334, 0.0003, 0.5474], ["Ga", 0.6674, 0.1667, 0.5478], ["Ga", 0.8334, 0.4997, 0.5477], ["Ga", 0.9997, 0.833, 0.5474], ["Ga", 0.9999, 0.3327, 0.5477], ["N", 0.0, 0.5, 0.5337], ["N", 0.1667, 0.8333, 0.5337], ["N", 0.0, 0.0, 0.5337], ["N", 0.1667, 0.3333, 0.5337], ["N", 0.3333, 0.6667, 0.5337], ["N", 0.3333, 0.1667, 0.5337], ["N", 0.5, 0.5, 0.5337], ["N", 0.6667, 0.8333, 0.5337], ["N", 0.5, 0.0, 0.5337], ["N", 0.6667, 0.3333, 0.5337], ["N", 0.8333, 0.6667, 0.5337], ["N", 0.8333, 0.1667, 0.5337], ["Ga", 0.0, 0.5, 0.4916], ["Ga", 0.1667, 0.8333, 0.4916], ["Ga", 0.0, 0.0, 0.4916], ["Ga", 0.1667, 0.3333, 0.4916], ["Ga", 0.3333, 0.6667, 0.4916], ["Ga", 0.3333, 0.1667, 0.4916], ["Ga", 0.5, 0.5, 0.4916], ["Ga", 0.6667, 0.8333, 0.4916], ["Ga", 0.5, 0.0, 0.4916], ["Ga", 0.6667, 0.3333, 0.4916], ["Ga", 0.8333, 0.6667, 0.4916], ["Ga", 0.8333, 0.1667, 0.4916], ["N", 0.1667, 0.6667, 0.4779], ["N", 0.3333, 1.0, 0.4779], ["N", 0.1667, 0.1667, 0.4779], ["N", 0.3333, 0.5, 0.4779], ["N", 0.5, 0.8333, 0.4779], ["N", 0.5, 0.3333, 0.4779], ["N", 0.6667, 0.6667, 0.4779], ["N", 0.8333, 1.0, 0.4779], ["N", 0.6667, 0.1667, 0.4779], ["N", 0.8333, 0.5, 0.4779], ["N", 0.0, 0.8333, 0.4779], ["N", 1.0, 0.3333, 0.4779], ["Ga", 0.1667, 0.6667, 0.4358], ["Ga", 0.3333, 1.0, 0.4358], ["Ga", 0.1667, 0.1667, 0.4358], ["Ga", 0.3333, 0.5, 0.4358], ["Ga", 0.5, 0.8333, 0.4358], ["Ga", 0.5, 0.3333, 0.4358], ["Ga", 0.6667, 0.6667, 0.4358], ["Ga", 0.8333, 1.0, 0.4358], ["Ga", 0.6667, 0.1667, 0.4358], ["Ga", 0.8333, 0.5, 0.4358], ["Ga", 0.0, 0.8333, 0.4358], ["Ga", 1.0, 0.3333, 0.4358], ["N", 0.0, 0.5, 0.422], ["N", 0.1667, 0.8333, 0.422], ["N", 0.0, 0.0, 0.422], ["N", 0.1667, 0.3333, 0.422], ["N", 0.3333, 0.6667, 0.422], ["N", 0.3333, 0.1667, 0.422], ["N", 0.5, 0.5, 0.422], ["N", 0.6667, 0.8333, 0.422], ["N", 0.5, 0.0, 0.422], ["N", 0.6667, 0.3333, 0.422], ["N", 0.8333, 0.6667, 0.422], ["N", 0.8333, 0.1667, 0.422], ["Ga", 0.0, 0.5, 0.3799], ["Ga", 0.1667, 0.8333, 0.3799], ["Ga", 0.0, 0.0, 0.3799], ["Ga", 0.1667, 0.3333, 0.3799], ["Ga", 0.3333, 0.6667, 0.3799], ["Ga", 0.3333, 0.1667, 0.3799], ["Ga", 0.5, 0.5, 0.3799], ["Ga", 0.6667, 0.8333, 0.3799], ["Ga", 0.5, 0.0, 0.3799], ["Ga", 0.6667, 0.3333, 0.3799], ["Ga", 0.8333, 0.6667, 0.3799], ["Ga", 0.8333, 0.1667, 0.3799], ["N", 0.1667, 0.6667, 0.3662], ["N", 0.3333, 1.0, 0.3662], ["N", 0.1667, 0.1667, 0.3662], ["N", 0.3333, 0.5, 0.3662], ["N", 0.5, 0.8333, 0.3662], ["N", 0.5, 0.3333, 0.3662], ["N", 0.6667, 0.6667, 0.3662], ["N", 0.8333, 1.0, 0.3662], ["N", 0.6667, 0.1667, 0.3662], ["N", 0.8333, 0.5, 0.3662], ["N", 0.0, 0.8333, 0.3662], ["N", 1.0, 0.3333, 0.3662], ["H", 0.3333, 1.0, 0.3442], ["H", 0.1667, 0.1667, 0.3442], ["H", 0.3333, 0.5, 0.3442], ["H", 0.5, 0.8333, 0.3442], ["H", 0.6667, 0.6667, 0.3442], ["H", 0.6667, 0.1667, 0.3442], ["H", 0.8333, 0.5, 0.3442], ["H", 0.0, 0.8333, 0.3442], ["H", 1.0, 0.3333, 0.3442], ["Ga", 0.9987, 0.4944, 0.0021], ["Ga", 0.1676, 0.83, 0.0046], ["Ga", 0.001, 0.993, 0.9998], ["Ga", 0.165, 0.3299, 0.9999], ["Ga", 0.3321, 0.6628, 0.0007], ["Ga", 0.3363, 0.1652, 0.0021], ["Ga", 0.4964, 0.4957, 0.9998], ["Ga", 0.6659, 0.829, 0.9982], ["Ga", 0.5036, 0.998, 0.9978], ["Ga", 0.6651, 0.3319, 0.9984], ["Ga", 0.8337, 0.6641, 0.9988], ["Ga", 0.8339, 0.1666, 0.9994], ["N", 0.1673, 0.6618, 0.0153], ["N", 0.3368, 0.9978, 0.0147], ["N", 0.1661, 0.1635, 0.0138], ["N", 0.3319, 0.4972, 0.0139], ["N", 0.5003, 0.8298, 0.0128], ["N", 0.502, 0.3339, 0.0141], ["N", 0.6661, 0.6628, 0.0125], ["N", 0.8331, 0.9967, 0.0123], ["N", 0.6657, 0.1662, 0.0133], ["N", 0.8306, 0.4974, 0.0133], ["N", 0.9974, 0.8268, 0.0148], ["N", 0.0005, 0.3292, 0.0145], ["Ga", 0.1672, 0.6655, 0.0568], ["Ga", 0.3352, 0.0004, 0.0563], ["Ga", 0.1663, 0.1663, 0.0557], ["Ga", 0.3331, 0.4995, 0.0558], ["Ga", 0.5004, 0.8335, 0.0552], ["Ga", 0.5012, 0.334, 0.0559], ["Ga", 0.6668, 0.6665, 0.0551], ["Ga", 0.8332, 0.9997, 0.055], ["Ga", 0.6663, 0.1669, 0.0551], ["Ga", 0.8323, 0.4996, 0.0555], ["Ga", 0.9987, 0.8324, 0.0564], ["Ga", 0.0001, 0.3323, 0.0561], ["N", 0.0, 0.5, 0.0696], ["N", 0.1667, 0.8333, 0.0696], ["N", 0.0, 0.0, 0.0696], ["N", 0.1667, 0.3333, 0.0696], ["N", 0.3333, 0.6667, 0.0696], ["N", 0.3333, 0.1667, 0.0696], ["N", 0.5, 0.5, 0.0696], ["N", 0.6667, 0.8333, 0.0696], ["N", 0.5, 0.0, 0.0696], ["N", 0.6667, 0.3333, 0.0696], ["N", 0.8333, 0.6667, 0.0696], ["N", 0.8333, 0.1667, 0.0696], ["Ga", 0.0, 0.5, 0.1117], ["Ga", 0.1667, 0.8333, 0.1117], ["Ga", 0.0, 0.0, 0.1117], ["Ga", 0.1667, 0.3333, 0.1117], ["Ga", 0.3333, 0.6667, 0.1117], ["Ga", 0.3333, 0.1667, 0.1117], ["Ga", 0.5, 0.5, 0.1117], ["Ga", 0.6667, 0.8333, 0.1117], ["Ga", 0.5, 0.0, 0.1117], ["Ga", 0.6667, 0.3333, 0.1117], ["Ga", 0.8333, 0.6667, 0.1117], ["Ga", 0.8333, 0.1667, 0.1117], ["N", 0.1667, 0.6667, 0.1255], ["N", 0.3333, 1.0, 0.1255], ["N", 0.1667, 0.1667, 0.1255], ["N", 0.3333, 0.5, 0.1255], ["N", 0.5, 0.8333, 0.1255], ["N", 0.5, 0.3333, 0.1255], ["N", 0.6667, 0.6667, 0.1255], ["N", 0.8333, 1.0, 0.1255], ["N", 0.6667, 0.1667, 0.1255], ["N", 0.8333, 0.5, 0.1255], ["N", 0.0, 0.8333, 0.1255], ["N", 1.0, 0.3333, 0.1255], ["Ga", 0.1667, 0.6667, 0.1675], ["Ga", 0.3333, 1.0, 0.1675], ["Ga", 0.1667, 0.1667, 0.1675], ["Ga", 0.3333, 0.5, 0.1675], ["Ga", 0.5, 0.8333, 0.1675], ["Ga", 0.5, 0.3333, 0.1675], ["Ga", 0.6667, 0.6667, 0.1675], ["Ga", 0.8333, 1.0, 0.1675], ["Ga", 0.6667, 0.1667, 0.1675], ["Ga", 0.8333, 0.5, 0.1675], ["Ga", 0.0, 0.8333, 0.1675], ["Ga", 1.0, 0.3333, 0.1675], ["N", 0.0, 0.5, 0.1813], ["N", 0.1667, 0.8333, 0.1813], ["N", 0.0, 0.0, 0.1813], ["N", 0.1667, 0.3333, 0.1813], ["N", 0.3333, 0.6667, 0.1813], ["N", 0.3333, 0.1667, 0.1813], ["N", 0.5, 0.5, 0.1813], ["N", 0.6667, 0.8333, 0.1813], ["N", 0.5, 0.0, 0.1813], ["N", 0.6667, 0.3333, 0.1813], ["N", 0.8333, 0.6667, 0.1813], ["N", 0.8333, 0.1667, 0.1813], ["Ga", 0.0, 0.5, 0.2234], ["Ga", 0.1667, 0.8333, 0.2234], ["Ga", 0.0, 0.0, 0.2234], ["Ga", 0.1667, 0.3333, 0.2234], ["Ga", 0.3333, 0.6667, 0.2234], ["Ga", 0.3333, 0.1667, 0.2234], ["Ga", 0.5, 0.5, 0.2234], ["Ga", 0.6667, 0.8333, 0.2234], ["Ga", 0.5, 0.0, 0.2234], ["Ga", 0.6667, 0.3333, 0.2234], ["Ga", 0.8333, 0.6667, 0.2234], ["Ga", 0.8333, 0.1667, 0.2234], ["N", 0.1667, 0.6667, 0.2372], ["N", 0.3333, 1.0, 0.2372], ["N", 0.1667, 0.1667, 0.2372], ["N", 0.3333, 0.5, 0.2372], ["N", 0.5, 0.8333, 0.2372], ["N", 0.5, 0.3333, 0.2372], ["N", 0.6667, 0.6667, 0.2372], ["N", 0.8333, 1.0, 0.2372], ["N", 0.6667, 0.1667, 0.2372], ["N", 0.8333, 0.5, 0.2372], ["N", 0.0, 0.8333, 0.2372], ["N", 1.0, 0.3333, 0.2372], ["H", 0.3333, 1.0, 0.2591], ["H", 0.1667, 0.1667, 0.2591], ["H", 0.3333, 0.5, 0.2591], ["H", 0.5, 0.8333, 0.2591], ["H", 0.6667, 0.6667, 0.2591], ["H", 0.6667, 0.1667, 0.2591], ["H", 0.8333, 0.5, 0.2591], ["H", 0.0, 0.8333, 0.2591], ["H", 1.0, 0.3333, 0.2591], ["O", 0.5895, 0.6467, 0.8535], ["O", 0.6866, 0.9984, 0.7396], ["O", 0.8044, 0.4632, 0.691], ["O", 0.1802, 0.8241, 0.9645], ["Mg", 0.4581, 0.5055, 0.719], ["Mg", 0.1661, 0.1527, 0.9426], ["O", 0.0337, 0.3776, 0.7], ["O", 0.0033, 0.5108, 0.9632], ["O", 0.8303, 0.1901, 0.8555], ["O", 0.9949, 0.9935, 0.6433], ["O", 0.6572, 0.3247, 0.6434], ["Ga", 0.6545, 0.8256, 0.7144], ["Ga", 0.8146, 0.9904, 0.7639], ["O", 0.6623, 0.353, 0.9577], ["Mg", 0.6503, 0.3755, 0.7234], ["Mg", 0.7904, 0.7156, 0.8702], ["O", 0.5931, 0.492, 0.7497], ["Ga", 0.169, 0.2046, 0.8311], ["Mg", 0.1501, 0.9299, 0.8378], ["Mg", 0.0934, 0.2809, 0.7268], ["N", 0.5015, 0.9956, 0.9569], ["N", 0.7406, 0.4156, 0.8561], ["O", 0.5277, 0.2227, 0.9073], ["O", 0.7697, 0.8125, 0.7484], ["Mg", 0.652, 0.1843, 0.935], ["Ga", 0.7256, 0.7196, 0.9328], ["Mg", 0.7341, 0.9957, 0.8774], ["Ga", 0.2221, 0.4267, 0.7789], ["O", 0.8066, 0.3375, 0.7403], ["O", 0.4309, 0.3401, 0.8616], ["O", 0.5753, 0.4157, 0.8028], ["O", 0.6516, 0.6692, 0.6887], ["Ga", 0.6858, 0.6589, 0.7727], ["Ga", 0.7206, 0.0954, 0.8241], ["O", 0.3404, 0.7021, 0.8421], ["O", 0.5057, 0.999, 0.6429], ["O", 0.8419, 0.6687, 0.6446], ["Mg", 0.1701, 0.9883, 0.663], ["O", 0.5822, 0.9432, 0.8498], ["Mg", 0.4891, 0.1577, 0.6658], ["Mg", 0.6626, 0.4949, 0.6661], ["Ga", 0.2866, 0.3357, 0.8849], ["O", 0.169, 0.3319, 0.8559], ["O", 0.3047, 0.6357, 0.9594], ["O", 0.3491, 0.5055, 0.6859], ["O", 0.8282, 0.95, 0.6944], ["O", 0.1478, 0.9716, 0.7347], ["O", 0.6778, 0.8286, 0.6427], ["O", 0.2034, 0.9768, 0.9208], ["Ga", 0.6925, 0.1546, 0.7255], ["O", 0.3243, 0.9917, 0.6883], ["Ga", 0.8275, 0.817, 0.6664], ["Ga", 0.8927, 0.93, 0.8188], ["Mg", 0.1039, 0.7916, 0.7177], ["N", 0.0838, 0.0378, 0.8112], ["O", 0.0408, 0.3519, 0.7682], ["Ga", 0.1568, 0.6574, 0.9467], ["N", 0.6327, 0.5324, 0.9092], ["O", 0.3001, 0.375, 0.7487], ["Ga", 0.9963, 0.003, 0.8879], ["O", 0.6386, 0.7899, 0.905], ["Mg", 0.1456, 0.0628, 0.7697], ["Ga", 0.9712, 0.4978, 0.7093], ["Ga", 0.0092, 0.6577, 0.6569], ["O", 0.3209, 0.2632, 0.9165], ["O", 0.3408, 0.6712, 0.6447], ["Mg", 0.0851, 0.711, 0.8788], ["Ga", 0.5984, 0.3796, 0.8815], ["Ga", 0.3135, 0.4817, 0.9418], ["O", 0.4687, 0.478, 0.9597], ["Mg", 0.8548, 0.4959, 0.9375], ["O", 0.1098, 0.1608, 0.6928], ["O", 0.9942, 0.0891, 0.748], ["O", 0.5375, 0.1591, 0.7382], ["Ga", 0.453, 0.7355, 0.7685], ["Ga", 0.4372, 0.3478, 0.7733], ["Mg", 0.3529, 0.1096, 0.7219], ["Ga", 0.6638, 0.0011, 0.662], ["O", 0.1708, 0.3246, 0.9599], ["O", 0.0457, 0.5267, 0.8661], ["Ga", 0.3376, 0.9946, 0.9472], ["O", 0.4061, 0.8272, 0.907], ["O", 0.6782, 0.1641, 0.6864], ["Ga", 0.5009, 0.3467, 0.9374], ["Ga", 0.0299, 0.8344, 0.9388], ["Mg", 0.3409, 0.3371, 0.6655], ["Ga", 0.4098, 0.86, 0.8689], ["O", 0.3551, 0.1649, 0.9626], ["O", 0.4849, 0.3269, 0.6962], ["O", 0.1187, 0.666, 0.6893], ["O", 0.8788, 0.4888, 0.8004], ["O", 0.824, 0.1946, 0.9614], ["Mg", 0.5721, 0.7839, 0.8272], ["Ga", 0.0021, 0.9883, 0.7137], ["Mg", 0.2142, 0.5248, 0.8649], ["O", 0.3278, 0.1664, 0.6442], ["Ga", 0.9453, 0.6668, 0.8155], ["O", 0.1637, 0.0854, 0.8675], ["Mg", 0.3433, 0.8405, 0.6673], ["O", 0.8453, 0.6793, 0.9576], ["O", 0.993, 0.8423, 0.689], ["Ga", 0.5632, 0.8873, 0.932], ["O", 0.4921, 0.6932, 0.7345], ["O", 0.5382, 0.8472, 0.6853], ["N", 0.3274, 0.5144, 0.9009], ["O", 0.2783, 0.9132, 0.8648], ["O", 0.7076, 0.0551, 0.9141], ["O", 0.643, 0.1845, 0.8048], ["Ga", 0.5199, 0.6088, 0.8918], ["Ga", 0.8171, 0.3231, 0.6607], ["Mg", 0.173, 0.4937, 0.6676], ["O", 0.8531, 0.9247, 0.8596], ["O", 0.8559, 0.3388, 0.9114], ["O", 0.0429, 0.6767, 0.9196], ["O", 0.1621, 0.8237, 0.6417], ["N", 0.9862, 0.4831, 0.6446], ["O", 0.5379, 0.66, 0.7936], ["O", 0.2696, 0.6101, 0.7826], ["Ga", 0.8723, 0.3672, 0.8706], ["O", 0.301, 0.3579, 0.8057], ["Ga", 0.4955, 0.6591, 0.6644], ["O", 0.1366, 0.7837, 0.8082], ["Mg", 0.4866, 0.081, 0.7769], ["O", 0.3532, 0.1575, 0.7719], ["Mg", 0.326, 0.096, 0.8898], ["Ga", 0.9463, 0.4506, 0.7664], ["Mg", 0.4829, 0.4791, 0.8288], ["Ga", 0.2754, 0.7435, 0.808], ["O", 0.4343, 0.8774, 0.7872], ["O", 0.508, 0.5047, 0.6429], ["Ga", 0.0046, 0.1597, 0.66], ["O", 0.0277, 0.9786, 0.9615], ["O", 0.6522, 0.8091, 0.9582], ["O", 0.9688, 0.7491, 0.8522], ["O", 0.0158, 0.6069, 0.7428], ["Ga", 0.697, 0.3643, 0.8177], ["O", 0.907, 0.8299, 0.9085], ["N", 0.8378, 0.1575, 0.6462], ["O", 0.8293, 0.7357, 0.8025], ["N", 0.76, 0.9705, 0.8032], ["O", 0.1611, 0.3217, 0.6438], ["Ga", 0.8916, 0.1963, 0.9259], ["O", 0.0152, 0.1454, 0.9119]]}, "structure_after_r2scan": {"lattice_angstrom": [[9.567, 5.524, 0.0], [-9.567, 5.524, 0.0], [0.0, 0.0, 46.505]], "sites_fractional": [["Ga", 0.9961, 0.4948, 0.6043], ["Ga", 0.1663, 0.8323, 0.602], ["Ga", 0.9977, 0.9991, 0.6028], ["Ga", 0.1646, 0.3331, 0.6034], ["Ga", 0.3321, 0.6679, 0.6044], ["Ga", 0.331, 0.1679, 0.6044], ["Ga", 0.4994, 0.5006, 0.6034], ["Ga", 0.6676, 0.8331, 0.6027], ["Ga", 0.5003, 0.0011, 0.6031], ["Ga", 0.6636, 0.3329, 0.6032], ["Ga", 0.8318, 0.6663, 0.6032], ["Ga", 0.8335, 0.1658, 0.6044], ["N", 0.1647, 0.664, 0.5897], ["N", 0.333, 0.0014, 0.5898], ["N", 0.1648, 0.1662, 0.5897], ["N", 0.3319, 0.5007, 0.5902], ["N", 0.4997, 0.8331, 0.5898], ["N", 0.4974, 0.333, 0.5897], ["N", 0.6667, 0.6662, 0.5894], ["N", 0.8325, 1.0, 0.5892], ["N", 0.6677, 0.1677, 0.5898], ["N", 0.8308, 0.5, 0.5896], ["N", 0.9983, 0.8327, 0.5895], ["N", 0.9984, 0.3311, 0.5893], ["Ga", 0.1664, 0.6657, 0.5478], ["Ga", 0.3337, 0.0008, 0.5477], ["Ga", 0.1667, 0.1669, 0.5478], ["Ga", 0.333, 0.5002, 0.548], ["Ga", 0.4997, 0.8331, 0.5478], ["Ga", 0.4997, 0.3332, 0.5478], ["Ga", 0.6669, 0.6665, 0.5475], ["Ga", 0.8333, 0.0005, 0.5475], ["Ga", 0.6674, 0.167, 0.5478], ["Ga", 0.8332, 0.5001, 0.5478], ["Ga", 0.9995, 0.8332, 0.5475], ["Ga", 0.9997, 0.333, 0.5477], ["N", 0.0, 0.5, 0.5337], ["N", 0.1667, 0.8333, 0.5337], ["N", 0.0, 0.0, 0.5337], ["N", 0.1667, 0.3333, 0.5337], ["N", 0.3333, 0.6667, 0.5337], ["N", 0.3333, 0.1667, 0.5337], ["N", 0.5, 0.5, 0.5337], ["N", 0.6667, 0.8333, 0.5337], ["N", 0.5, 0.0, 0.5337], ["N", 0.6667, 0.3333, 0.5337], ["N", 0.8333, 0.6667, 0.5337], ["N", 0.8333, 0.1667, 0.5337], ["Ga", 0.0, 0.5, 0.4916], ["Ga", 0.1667, 0.8333, 0.4916], ["Ga", 0.0, 0.0, 0.4916], ["Ga", 0.1667, 0.3333, 0.4916], ["Ga", 0.3333, 0.6667, 0.4916], ["Ga", 0.3333, 0.1667, 0.4916], ["Ga", 0.5, 0.5, 0.4916], ["Ga", 0.6667, 0.8333, 0.4916], ["Ga", 0.5, 0.0, 0.4916], ["Ga", 0.6667, 0.3333, 0.4916], ["Ga", 0.8333, 0.6667, 0.4916], ["Ga", 0.8333, 0.1667, 0.4916], ["N", 0.1667, 0.6667, 0.4779], ["N", 0.3333, 1.0, 0.4779], ["N", 0.1667, 0.1667, 0.4779], ["N", 0.3333, 0.5, 0.4779], ["N", 0.5, 0.8333, 0.4779], ["N", 0.5, 0.3333, 0.4779], ["N", 0.6667, 0.6667, 0.4779], ["N", 0.8333, 1.0, 0.4779], ["N", 0.6667, 0.1667, 0.4779], ["N", 0.8333, 0.5, 0.4779], ["N", 0.0, 0.8333, 0.4779], ["N", 1.0, 0.3333, 0.4779], ["Ga", 0.1667, 0.6667, 0.4358], ["Ga", 0.3333, 1.0, 0.4358], ["Ga", 0.1667, 0.1667, 0.4358], ["Ga", 0.3333, 0.5, 0.4358], ["Ga", 0.5, 0.8333, 0.4358], ["Ga", 0.5, 0.3333, 0.4358], ["Ga", 0.6667, 0.6667, 0.4358], ["Ga", 0.8333, 1.0, 0.4358], ["Ga", 0.6667, 0.1667, 0.4358], ["Ga", 0.8333, 0.5, 0.4358], ["Ga", 0.0, 0.8333, 0.4358], ["Ga", 1.0, 0.3333, 0.4358], ["N", 0.0, 0.5, 0.422], ["N", 0.1667, 0.8333, 0.422], ["N", 0.0, 0.0, 0.422], ["N", 0.1667, 0.3333, 0.422], ["N", 0.3333, 0.6667, 0.422], ["N", 0.3333, 0.1667, 0.422], ["N", 0.5, 0.5, 0.422], ["N", 0.6667, 0.8333, 0.422], ["N", 0.5, 0.0, 0.422], ["N", 0.6667, 0.3333, 0.422], ["N", 0.8333, 0.6667, 0.422], ["N", 0.8333, 0.1667, 0.422], ["Ga", 0.0, 0.5, 0.3799], ["Ga", 0.1667, 0.8333, 0.3799], ["Ga", 0.0, 0.0, 0.3799], ["Ga", 0.1667, 0.3333, 0.3799], ["Ga", 0.3333, 0.6667, 0.3799], ["Ga", 0.3333, 0.1667, 0.3799], ["Ga", 0.5, 0.5, 0.3799], ["Ga", 0.6667, 0.8333, 0.3799], ["Ga", 0.5, 0.0, 0.3799], ["Ga", 0.6667, 0.3333, 0.3799], ["Ga", 0.8333, 0.6667, 0.3799], ["Ga", 0.8333, 0.1667, 0.3799], ["N", 0.1667, 0.6667, 0.3662], ["N", 0.3333, 1.0, 0.3662], ["N", 0.1667, 0.1667, 0.3662], ["N", 0.3333, 0.5, 0.3662], ["N", 0.5, 0.8333, 0.3662], ["N", 0.5, 0.3333, 0.3662], ["N", 0.6667, 0.6667, 0.3662], ["N", 0.8333, 1.0, 0.3662], ["N", 0.6667, 0.1667, 0.3662], ["N", 0.8333, 0.5, 0.3662], ["N", 0.0, 0.8333, 0.3662], ["N", 1.0, 0.3333, 0.3662], ["H", 0.3333, 1.0, 0.3442], ["H", 0.1667, 0.1667, 0.3442], ["H", 0.3333, 0.5, 0.3442], ["H", 0.5, 0.8333, 0.3442], ["H", 0.6667, 0.6667, 0.3442], ["H", 0.6667, 0.1667, 0.3442], ["H", 0.8333, 0.5, 0.3442], ["H", 0.0, 0.8333, 0.3442], ["H", 1.0, 0.3333, 0.3442], ["Ga", 1.0, 0.4975, 0.0023], ["Ga", 0.17, 0.834, 0.003], ["Ga", 0.0025, 0.9963, 0.9996], ["Ga", 0.1665, 0.3332, 0.0], ["Ga", 0.3329, 0.6663, 0.0002], ["Ga", 0.3358, 0.1656, 0.0017], ["Ga", 0.4984, 0.4985, 0.9996], ["Ga", 0.6676, 0.8325, 0.9978], ["Ga", 0.5032, 0.0022, 0.9977], ["Ga", 0.6666, 0.3352, 0.9996], ["Ga", 0.8354, 0.6683, 0.9987], ["Ga", 0.8345, 0.17, 0.9999], ["N", 0.1689, 0.6664, 0.0148], ["N", 0.337, 0.9998, 0.0145], ["N", 0.1672, 0.1662, 0.0137], ["N", 0.3342, 0.5011, 0.0136], ["N", 0.5017, 0.8333, 0.0124], ["N", 0.5013, 0.3355, 0.0141], ["N", 0.6673, 0.666, 0.0123], ["N", 0.8346, 0.9996, 0.0121], ["N", 0.6663, 0.1687, 0.0137], ["N", 0.8327, 0.5014, 0.0136], ["N", 0.0004, 0.8301, 0.0143], ["N", 0.0023, 0.3327, 0.0147], ["Ga", 0.1674, 0.6665, 0.0565], ["Ga", 0.3349, 0.0004, 0.0561], ["Ga", 0.1666, 0.1667, 0.0557], ["Ga", 0.3334, 0.5001, 0.0557], ["Ga", 0.5006, 0.8339, 0.055], ["Ga", 0.5006, 0.334, 0.0559], ["Ga", 0.6669, 0.6668, 0.055], ["Ga", 0.8333, 1.0, 0.0549], ["Ga", 0.6662, 0.1669, 0.0554], ["Ga", 0.8326, 0.5004, 0.0557], ["Ga", 0.9994, 0.8327, 0.0561], ["Ga", 0.0003, 0.3327, 0.0562], ["N", 0.0, 0.5, 0.0696], ["N", 0.1667, 0.8333, 0.0696], ["N", 0.0, 0.0, 0.0696], ["N", 0.1667, 0.3333, 0.0696], ["N", 0.3333, 0.6667, 0.0696], ["N", 0.3333, 0.1667, 0.0696], ["N", 0.5, 0.5, 0.0696], ["N", 0.6667, 0.8333, 0.0696], ["N", 0.5, 0.0, 0.0696], ["N", 0.6667, 0.3333, 0.0696], ["N", 0.8333, 0.6667, 0.0696], ["N", 0.8333, 0.1667, 0.0696], ["Ga", 0.0, 0.5, 0.1117], ["Ga", 0.1667, 0.8333, 0.1117], ["Ga", 0.0, 0.0, 0.1117], ["Ga", 0.1667, 0.3333, 0.1117], ["Ga", 0.3333, 0.6667, 0.1117], ["Ga", 0.3333, 0.1667, 0.1117], ["Ga", 0.5, 0.5, 0.1117], ["Ga", 0.6667, 0.8333, 0.1117], ["Ga", 0.5, 0.0, 0.1117], ["Ga", 0.6667, 0.3333, 0.1117], ["Ga", 0.8333, 0.6667, 0.1117], ["Ga", 0.8333, 0.1667, 0.1117], ["N", 0.1667, 0.6667, 0.1255], ["N", 0.3333, 1.0, 0.1255], ["N", 0.1667, 0.1667, 0.1255], ["N", 0.3333, 0.5, 0.1255], ["N", 0.5, 0.8333, 0.1255], ["N", 0.5, 0.3333, 0.1255], ["N", 0.6667, 0.6667, 0.1255], ["N", 0.8333, 1.0, 0.1255], ["N", 0.6667, 0.1667, 0.1255], ["N", 0.8333, 0.5, 0.1255], ["N", 0.0, 0.8333, 0.1255], ["N", 1.0, 0.3333, 0.1255], ["Ga", 0.1667, 0.6667, 0.1675], ["Ga", 0.3333, 1.0, 0.1675], ["Ga", 0.1667, 0.1667, 0.1675], ["Ga", 0.3333, 0.5, 0.1675], ["Ga", 0.5, 0.8333, 0.1675], ["Ga", 0.5, 0.3333, 0.1675], ["Ga", 0.6667, 0.6667, 0.1675], ["Ga", 0.8333, 1.0, 0.1675], ["Ga", 0.6667, 0.1667, 0.1675], ["Ga", 0.8333, 0.5, 0.1675], ["Ga", 0.0, 0.8333, 0.1675], ["Ga", 1.0, 0.3333, 0.1675], ["N", 0.0, 0.5, 0.1813], ["N", 0.1667, 0.8333, 0.1813], ["N", 0.0, 0.0, 0.1813], ["N", 0.1667, 0.3333, 0.1813], ["N", 0.3333, 0.6667, 0.1813], ["N", 0.3333, 0.1667, 0.1813], ["N", 0.5, 0.5, 0.1813], ["N", 0.6667, 0.8333, 0.1813], ["N", 0.5, 0.0, 0.1813], ["N", 0.6667, 0.3333, 0.1813], ["N", 0.8333, 0.6667, 0.1813], ["N", 0.8333, 0.1667, 0.1813], ["Ga", 0.0, 0.5, 0.2234], ["Ga", 0.1667, 0.8333, 0.2234], ["Ga", 0.0, 0.0, 0.2234], ["Ga", 0.1667, 0.3333, 0.2234], ["Ga", 0.3333, 0.6667, 0.2234], ["Ga", 0.3333, 0.1667, 0.2234], ["Ga", 0.5, 0.5, 0.2234], ["Ga", 0.6667, 0.8333, 0.2234], ["Ga", 0.5, 0.0, 0.2234], ["Ga", 0.6667, 0.3333, 0.2234], ["Ga", 0.8333, 0.6667, 0.2234], ["Ga", 0.8333, 0.1667, 0.2234], ["N", 0.1667, 0.6667, 0.2372], ["N", 0.3333, 1.0, 0.2372], ["N", 0.1667, 0.1667, 0.2372], ["N", 0.3333, 0.5, 0.2372], ["N", 0.5, 0.8333, 0.2372], ["N", 0.5, 0.3333, 0.2372], ["N", 0.6667, 0.6667, 0.2372], ["N", 0.8333, 1.0, 0.2372], ["N", 0.6667, 0.1667, 0.2372], ["N", 0.8333, 0.5, 0.2372], ["N", 0.0, 0.8333, 0.2372], ["N", 1.0, 0.3333, 0.2372], ["H", 0.3333, 1.0, 0.2591], ["H", 0.1667, 0.1667, 0.2591], ["H", 0.3333, 0.5, 0.2591], ["H", 0.5, 0.8333, 0.2591], ["H", 0.6667, 0.6667, 0.2591], ["H", 0.6667, 0.1667, 0.2591], ["H", 0.8333, 0.5, 0.2591], ["H", 0.0, 0.8333, 0.2591], ["H", 1.0, 0.3333, 0.2591], ["O", 0.5781, 0.667, 0.8523], ["O", 0.6803, 0.0054, 0.7393], ["O", 0.7988, 0.469, 0.6914], ["O", 0.1843, 0.827, 0.9622], ["Mg", 0.4479, 0.5145, 0.7201], ["Mg", 0.1661, 0.1581, 0.9426], ["O", 0.0268, 0.3845, 0.7004], ["O", 0.0015, 0.5137, 0.9635], ["O", 0.8273, 0.1922, 0.8555], ["O", 0.993, 0.9985, 0.6433], ["O", 0.656, 0.33, 0.6434], ["Ga", 0.6475, 0.8327, 0.7147], ["Ga", 0.807, 0.9975, 0.7638], ["O", 0.6608, 0.3599, 0.9594], ["Mg", 0.6421, 0.3822, 0.7243], ["Mg", 0.7795, 0.7357, 0.8697], ["O", 0.5821, 0.4992, 0.7505], ["Ga", 0.1626, 0.2186, 0.8317], ["Mg", 0.1508, 0.9473, 0.839], ["Mg", 0.0877, 0.2897, 0.7274], ["N", 0.5083, 0.006, 0.9571], ["N", 0.7429, 0.4288, 0.8587], ["O", 0.5333, 0.2483, 0.9096], ["O", 0.7604, 0.8191, 0.7481], ["Mg", 0.6576, 0.1992, 0.9362], ["Ga", 0.7335, 0.7334, 0.9325], ["Mg", 0.7246, 0.0019, 0.8778], ["Ga", 0.2142, 0.4384, 0.7796], ["O", 0.8004, 0.3453, 0.7409], ["O", 0.4361, 0.3616, 0.8637], ["O", 0.5725, 0.4316, 0.8045], ["O", 0.6462, 0.6751, 0.6893], ["Ga", 0.6765, 0.6679, 0.7732], ["Ga", 0.7126, 0.1051, 0.8241], ["O", 0.3252, 0.7271, 0.8444], ["O", 0.5043, 0.0049, 0.6429], ["O", 0.8389, 0.673, 0.645], ["Mg", 0.1664, 0.9919, 0.6632], ["O", 0.5776, 0.9567, 0.8496], ["Mg", 0.4867, 0.1644, 0.666], ["Mg", 0.6578, 0.4984, 0.6668], ["Ga", 0.2875, 0.356, 0.8854], ["O", 0.1769, 0.356, 0.8556], ["O", 0.3043, 0.6412, 0.9589], ["O", 0.3442, 0.5101, 0.686], ["O", 0.8218, 0.9568, 0.6941], ["O", 0.1438, 0.981, 0.735], ["O", 0.6745, 0.8307, 0.6427], ["O", 0.2081, 0.9869, 0.9182], ["Ga", 0.6855, 0.1623, 0.726], ["O", 0.3224, 0.9997, 0.6881], ["Ga", 0.8218, 0.8208, 0.667], ["Ga", 0.8876, 0.9459, 0.8191], ["Mg", 0.0911, 0.7959, 0.719], ["N", 0.0779, 0.0527, 0.8116], ["O", 0.032, 0.3609, 0.7696], ["Ga", 0.1511, 0.6555, 0.9457], ["N", 0.6574, 0.584, 0.904], ["O", 0.2897, 0.3857, 0.7492], ["Ga", 0.9939, 0.0197, 0.888], ["O", 0.6269, 0.8174, 0.9036], ["Mg", 0.1415, 0.0732, 0.7702], ["Ga", 0.9642, 0.5041, 0.7103], ["Ga", 0.0052, 0.6609, 0.6573], ["O", 0.3169, 0.2764, 0.9166], ["O", 0.3376, 0.6756, 0.6447], ["Mg", 0.9886, 0.6458, 0.8788], ["Ga", 0.6039, 0.4083, 0.8843], ["Ga", 0.3177, 0.4884, 0.942], ["O", 0.4729, 0.4802, 0.959], ["Mg", 0.8501, 0.5046, 0.9402], ["O", 0.1045, 0.1687, 0.6931], ["O", 0.987, 0.0963, 0.7481], ["O", 0.5314, 0.1671, 0.7389], ["Ga", 0.4434, 0.7454, 0.7686], ["Ga", 0.4295, 0.3596, 0.7751], ["Mg", 0.3484, 0.1166, 0.7218], ["Ga", 0.6617, 0.0088, 0.6627], ["O", 0.1736, 0.3319, 0.9602], ["O", 0.032, 0.5137, 0.865], ["Ga", 0.3433, 0.9721, 0.939], ["O", 0.3988, 0.8741, 0.908], ["O", 0.6741, 0.1701, 0.6867], ["Ga", 0.4796, 0.3236, 0.942], ["Ga", 0.0369, 0.8458, 0.9374], ["Mg", 0.3372, 0.3418, 0.6658], ["Ga", 0.4047, 0.8949, 0.8681], ["O", 0.3493, 0.1629, 0.9622], ["O", 0.4808, 0.3313, 0.6959], ["O", 0.1094, 0.6726, 0.6905], ["O", 0.8725, 0.5048, 0.8011], ["O", 0.8255, 0.204, 0.9623], ["Mg", 0.5664, 0.8026, 0.8258], ["Ga", 0.997, 0.9974, 0.7139], ["Mg", 0.2135, 0.5458, 0.8659], ["O", 0.3246, 0.1708, 0.6441], ["Ga", 0.9421, 0.6871, 0.814], ["O", 0.159, 0.1058, 0.8677], ["Mg", 0.3425, 0.8478, 0.6676], ["O", 0.8477, 0.6851, 0.9576], ["O", 0.9868, 0.8502, 0.6897], ["Ga", 0.5718, 0.9068, 0.9321], ["O", 0.4809, 0.7024, 0.7344], ["O", 0.5333, 0.8528, 0.6851], ["N", 0.3284, 0.5334, 0.9018], ["O", 0.3275, 0.9974, 0.8576], ["O", 0.712, 0.0758, 0.914], ["O", 0.6413, 0.2031, 0.806], ["Ga", 0.5192, 0.6347, 0.8912], ["Ga", 0.8151, 0.3284, 0.6611], ["Mg", 0.168, 0.4966, 0.6679], ["O", 0.8501, 0.9396, 0.86], ["O", 0.8551, 0.3514, 0.9128], ["O", 0.034, 0.6776, 0.9191], ["O", 0.1585, 0.8267, 0.6419], ["N", 0.9843, 0.4878, 0.6448], ["O", 0.5298, 0.6719, 0.7934], ["O", 0.262, 0.6224, 0.7841], ["Ga", 0.86, 0.3578, 0.8715], ["O", 0.2987, 0.3713, 0.8058], ["Ga", 0.4917, 0.6636, 0.6644], ["O", 0.1321, 0.8035, 0.8078], ["Mg", 0.4823, 0.097, 0.7785], ["O", 0.3487, 0.1705, 0.7726], ["Mg", 0.3326, 0.1287, 0.8879], ["Ga", 0.9362, 0.458, 0.7677], ["Mg", 0.4758, 0.4936, 0.8297], ["Ga", 0.2693, 0.7608, 0.8085], ["O", 0.4306, 0.8903, 0.7877], ["O", 0.5047, 0.509, 0.6431], ["Ga", 0.0008, 0.1635, 0.6599], ["O", 0.0307, 0.9838, 0.9612], ["O", 0.6593, 0.8185, 0.9576], ["O", 0.9601, 0.7599, 0.8518], ["O", 0.0063, 0.6141, 0.7439], ["Ga", 0.6945, 0.3816, 0.8199], ["O", 0.9095, 0.8489, 0.909], ["N", 0.8347, 0.1624, 0.6462], ["O", 0.8232, 0.7515, 0.8021], ["N", 0.7529, 0.982, 0.803], ["O", 0.1577, 0.3252, 0.6438], ["Ga", 0.8945, 0.2103, 0.9268], ["O", 0.017, 0.1607, 0.9126]]}, "definitions": "The barrier for holes is the channel's valence edge less the insulator's, and that for electrons is the insulator's conduction edge less the channel's. By our own rule, the glass's valence edge passes over one filled level for every 20 anions, which in oxides usually puts it 0.2 to 0.7 eV under the highest, and with nitrogen can put it further. Its conduction edge passes over up to as many empty levels that are spread over fewer than ten atoms.", "run_times": ["r²SCAN and HSE06 on the channel's crystal (4 atoms): 11 s on 16 vCPUs (Intel Xeon).", "melt, quench and vibrations of the glass with PET-MAD, 6 runs (130 atoms): 2,520 to 3,074 s each on 4 vCPUs (AMD EPYC).", "r²SCAN relaxation of the glass in the DFT code, 6 runs (130 atoms): 175 to 736 s each on 16 vCPUs (Intel Xeon).", "levels of the glass in the DFT code, once with HSE06 and twice with dielectric-dependent PBE0, 6 runs (130 atoms): 606 to 897 s each on 16 vCPUs (Intel Xeon).", "melt and quench of the insulator on the channel with PET-MAD, 10 runs (311 atoms): 611 to 3,548 s each on 16 vCPUs (AMD EPYC, Intel Xeon).", "r²SCAN relaxation of the stack in the DFT code, 10 runs (401 atoms): 311 to 645 s each on 16 vCPUs (AMD EPYC, Intel Xeon)."]}